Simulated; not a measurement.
{"formula": "CdUF6", "space_group": "Fm-3m", "property": "electric field gradients and quadrupole couplings", "method": {"name": "r²SCAN+U (U = 1 eV on uranium)", "program": "dft", "known_error": "In our tests on 74 crystals, none a known magnet or with a U, 83 quadrupole couplings lay typically 10% from the measured ones, but small ones can be far off, and in four salts with nearly degenerate d orbitals Fe's Mössbauer splittings were mostly 1.6 to 3 times too large."}, "notes": ["The gradients are for atoms at rest. Vzz is the tensor's principal value of largest size.", "Spin–orbit coupling is left out, which can move the gradients at and beside U. In our tests it moved some heavy elements' by next to nothing, and Bi's in Bi₂Se₃ by over half.", "The gradients are those of the magnetic state, whose order, uneven filling of the orbitals or slight distortion can give a site a gradient or an asymmetry that the structure's symmetry forbids. Where it makes a site's atoms differ, the largest is given.", "The remaining notes are on the crystal's structure and ground state.", "The ground state's moments on uranium are the spins alone, without the orbital moments that spin–orbit coupling brings. The real moments on uranium, and their order, may be quite different, or they may vanish.", "In our tests on UO₂, CeO₂ and CeF₃, the gap in r²SCAN+U was about 1 to 3 eV too narrow (against the measured gaps in Chen and Kaltsoyannis, J. Phys. Chem. C 126, 11426, 2022; Lukens et al., Chemical Science, 2023; and Itoh et al., Journal of Luminescence, 2009).", "With spin–orbit coupling a gap in r²SCAN+U is usually too narrow, so it needn't be nearer the real one than the gap without.", "r²SCAN+U can choose the wrong magnetic order, or give one to a crystal that really has none."], "caution": "The crystal's structure or ground state is in some doubt; see the notes after the results.", "structure": {"cell": {"a": 8.816}, "sites": [["Cd", "4a", 0, 0, 0], ["U", "4b", 0.5, 0.5, 0.5], ["F", "24e", 0.252, 0, 0]], "relaxed_in": "r²SCAN+U (U = 1 eV on uranium)", "starting_structure": "a calculated one, made by putting other elements into a structure from the Materials Project or the Crystallography Open Database and relaxing it with the learned potential PET-OMat"}, "values": {"sites": {"Cd": {"Vzz_1e21_V_per_m2": -0.26, "asymmetry": 0.0}, "U": {"Vzz_1e21_V_per_m2": null}, "F": {"Vzz_1e21_V_per_m2": 6.66, "asymmetry": 0.07, "Vzz_axis": "along ⟨100⟩ (along its bonds to Cd and U)"}}}, "ground_state": {"method": "r²SCAN+U", "program": "dft", "energy_above_hull_meV_per_atom": 89, "magnetic_order": "ferromagnetic", "kind_of_order_is_decided_in_this_method": false}, "notes_on_the_results": {"notes": ["In 10²¹ V/m², Vzz comes out as +1.34 (asymmetry 0.00) at U. That isn't given as a value, since the f shell may be partly filled, and this calculation can't be relied on for which of its orbitals are filled.", "Among the atoms of F, Vzz lies along 3 different directions.", "By Löwdin's projections, F's p orbital along the axis of Vzz holds 1.81 electrons, and the two across it 1.90 each on average. These counts move charge from anions to cations, so they compare only between sites with like neighbours, and to about 0.03 electron. In our tests an imbalance of under 0.2 electron followed the gradient poorly.", "The remaining notes are on the crystal's structure and ground state.", "The crystal lies 89 meV per atom above another structure of this formula, one from our own calculations in space group P2_1/m.", "The magnetic order is undecided, since the lowest states are too close to rank with confidence.", "The gap depends on the order: in r²SCAN+U and on the same k-points, another state, with opposed spins and no net moment, has a gap that is 0.07 eV wider.", "An order of the f orbitals strains the crystal by up to 1.8% and shifts atoms by up to 0.02 Å, which is averaged out in the structure that is given.", "The electrons with a U may settle in several states, and this is the lowest that a search found in this cell. An order of f orbitals can distort a crystal far more here than it really does."]}, "run_times": {"this_property": ["r²SCAN+U single point with electric field gradients (8 atoms, 6×6×6 k-mesh, spin-polarised): 27 s on 4 vCPUs (Intel Xeon).", "r²SCAN+U single point (8 atoms, 6×6×6 k-mesh, spin-polarised): 28 s on 4 vCPUs (AMD EPYC).", "Together these used 3.7 vCPU-minutes."]}}